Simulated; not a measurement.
{"formula": "Bi3O2Se3", "space_group": "I4/mmm", "property": "surface energy and band edges", "of": {"face": "(1 0 0)", "termination": "Bi3O2Se3, with Bi3O2Se3 at 2.01 Å beneath it as cut"}, "method": {"name": "r²SCAN+rVV10 on a slab", "program": "dft", "known_error": "In our r²SCAN tests on ten faces, ionisation energies were 0.8 eV too low on average and up to 1.7 (MgO and ZnO), and seven faces' affinities 0.4 eV off on average and up to 1.2; the surface energy is untested."}, "notes": ["The band edges given are the crystal's own.", "The surface stress is rough: in our test on one face of a metal, it went from 0.8 to 1.9 N/m with the mesh and the thickness.", "Layers, chains or molecules can stay where the learned potential left them, with forces under the limit, so the outer atoms' moves are unsure.", "The cut breaks 13.4 Bi–Se (2.90 to 3.20 Å) and 4.5 Bi–O (2.36 Å) bonds per nm², for the two new faces together.", "The slab is bare and stoichiometric. A learned potential (PET-OMat) chose its cut and starting positions, from which r²SCAN+rVV10 relaxed it, with its middle held. A reconstruction may have been missed.", "The remaining notes are on the crystal's structure and ground state.", "The ground state's two gaps alone don't show whether spin–orbit coupling has inverted the bands.", "Without spin–orbit coupling, the gap in r²SCAN+rVV10 of a compound of Pb, Bi or Po can be far wider than the real one, as it is in PbTe and Bi₂Te₃.", "With spin–orbit coupling a gap in r²SCAN+rVV10 is usually too narrow, unless the bands are inverted, so it needn't be nearer the real one than the gap without."], "caution": "Some of these results are doubtful; see the notes after them.", "structure": {"cell": {"a": 4.017, "c": 44.73}, "sites": [["Bi", "4e", 0, 0, 0.0579], ["Bi", "4e", 0, 0, 0.2049], ["Bi", "4e", 0, 0, 0.3869], ["O", "8g", 0, 0.5, 0.0856], ["Se", "4e", 0, 0, 0.146], ["Se", "4e", 0, 0, 0.2825], ["Se", "4e", 0, 0, 0.4738]], "relaxed_in": "r²SCAN+rVV10", "starting_structure": "a calculated one, made by putting other elements into a structure from the Materials Project or the Crystallography Open Database and relaxing it with the learned potential PET-OMat", "slab": {"atoms": 144, "thickness_A": 18.1, "surface_cell": {"a": 4.02, "b": 44.73, "gamma": 90.0}}}, "values": {"surface_energy_J_per_m2": 0.63, "ionisation_energy_eV": 4.62, "electron_affinity_eV": 4.03, "work_function_eV": 4.45, "gap_at_face_eV": 0.0, "tensile_surface_stress_averaged_over_directions_N_per_m": 0.8, "outer_atoms_move_out_from_slab_middle_A": {"Bi": {"least": -0.36, "greatest": 0.13}, "O": -0.23, "Se": {"least": -0.04, "greatest": 0.23}}}, "ground_state": {"method": "r²SCAN+rVV10", "program": "dft", "energy_above_hull_meV_per_atom": 39, "magnetic_order": "none"}, "notes_on_the_results": {"notes": ["The surface energy isn't converged with thickness: a thinner slab gives 0.52 J/m².", "The face has states of its own at the Fermi level. Moments or a larger reconstruction could open a gap and lower the energy.", "HSE06 wasn't run on this slab, and so gives no band edges, but it gives the crystal a gap of 0.89 eV.", "The surface stress isn't converged with thickness: a thinner slab gives 0.5 N/m.", "The values leave out spin–orbit coupling, which takes the crystal's gap from 0.59 to 0.13 eV, and can move both band edges. If it inverts the bands, the real face may have states that cross the gap."]}, "run_times": {"this_property": ["The learned potential PET-OMat, first guess at the structure, which DFT may not use (16 atoms): 7 s on 4 vCPUs (AMD EPYC).", "The learned potential PET-OMat, screening and relaxations of candidate slabs, 3 runs (at most 128 atoms): from 68 s (1 face) to 8.9 min (14 faces) on 16 vCPUs (AMD EPYC), summing to 11 min.", "r²SCAN+rVV10 relaxation in a fixed cell, 2 runs (36 k-points, cell with vacuum): 20 s (16 atoms, 5 steps) and 2.0 min (32 atoms, 2 steps) on 4 vCPUs.", "r²SCAN+rVV10 relaxation in a fixed cell, 5 runs (cell with vacuum): from 37 s (48 atoms, 6 k-points, 8 steps) to 7.0 min (144 atoms, 6 k-points, 9 steps) on 16 vCPUs, summing to 14 min.", "r²SCAN+rVV10 single point, 5 runs: from 7 s (16 atoms, 16 k-points, cell with vacuum) to 97 s (16 atoms, 126 k-points) on 4 vCPUs, summing to 3.0 min.", "r²SCAN+rVV10 single point, 7 runs: from 25 s (16 atoms, 119 k-points) to 9.1 min (144 atoms, 28 k-points, cell with vacuum) on 16 vCPUs, summing to 19 min.", "r²SCAN+rVV10 single point with band energies, 2 runs (cell with vacuum): 17 s (32 atoms, 49 k-points, bands at 23 k-points) and 4.3 min (80 atoms, 14 k-points, bands at 14 k-points) on 16 vCPUs.", "r²SCAN+rVV10 single point with band energies (16 atoms, 49 k-points, bands at 1 k-point): 8 s on 4 vCPUs (AMD EPYC 9R45).", "HSE06 single point with band energies (16 atoms, 49 k-points, bands at 3 k-points): 37 s on 16 vCPUs (AMD EPYC).", "HSE06 single point, 2 runs (cell with vacuum): 22 s (16 atoms, 16 k-points) and 5.2 min (48 atoms, 4 k-points) on 16 vCPUs.", "Together these used 15 vCPU-hours.", "These runs were for 3 cuts of its faces together."]}}